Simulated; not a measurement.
{"formula": "LiYbP4O12", "space_group": "C2/c", "property": "electric field gradients and quadrupole couplings", "method": {"name": "r²SCAN", "program": "dft", "known_error": "In our tests on 74 crystals, none a known magnet or with a U, 83 quadrupole couplings lay typically 10% from the measured ones, but small ones can be far off, and in four salts with nearly degenerate d orbitals Fe's Mössbauer splittings were mostly 1.6 to 3 times too large."}, "notes": ["The gradients are for atoms at rest. Vzz is the tensor's principal value of largest size. A coupling is the size of eQVzz/h, for the isotope's tabulated quadrupole moment Q (Stone, IAEA, INDC(NDS)-0833, 2021). A site's number counts its element's sites in the structure's order.", "Spin–orbit coupling is left out, which can move the gradients at and beside Yb. In our tests it moved some heavy elements' by next to nothing, and Bi's in Bi₂Se₃ by over half.", "The gradients are those of the magnetic state, whose order, uneven filling of the orbitals or slight distortion can give a site a gradient or an asymmetry that the structure's symmetry forbids. Where it makes a site's atoms differ, the largest is given. An NQR line leaves out the hyperfine field of that order, which would split it.", "The remaining notes are on the crystal's structure and ground state.", "r²SCAN binds trivalent Yb too weakly, by about 0.6 eV for each Yb atom beyond its usual error, and divalent YbCl₂ by 0.4, in our tests against measurement. It also puts Yb's filled 4f levels too high, which narrows the gap of a compound of divalent Yb or closes it.", "Beside the open 4f shell of trivalent Ce, Eu or Yb, the gap in r²SCAN usually opens at the 4f levels, and was 4 to 8 times too narrow in our tests on five oxides.", "With spin–orbit coupling a gap in r²SCAN is usually too narrow, so it needn't be nearer the real one than the gap without.", "r²SCAN can choose the wrong magnetic order, or give one to a crystal that really has none."], "caution": "The crystal's structure or ground state is in some doubt; see the notes after the results.", "structure": {"cell": {"a": 16.169, "b": 7.014, "c": 9.499, "beta": 125.98}, "sites": [["Li", "4e", 0, 0.2067, 0.25], ["Yb", "4e", 0, 0.702, 0.25], ["P", "8f", 0.1365, 0.0528, 0.1573], ["P", "8f", 0.1454, 0.3496, 0.5969], ["O", "8f", 0.0642, 0.0039, 0.2018], ["O", "8f", 0.0693, 0.4178, 0.4156], ["O", "8f", 0.1122, 0.2172, 0.0398], ["O", "8f", 0.1269, 0.3807, 0.7311], ["O", "8f", 0.1557, 0.1254, 0.5765], ["O", "8f", 0.2451, 0.0783, 0.3406]], "relaxed_in": "r²SCAN", "starting_structure": "a measured one from the Crystallography Open Database"}, "values": {"sites": {"Li": {"Vzz_1e21_V_per_m2": -0.179, "asymmetry": 0.33, "Vzz_axis": "along b", "isotope": "7Li", "quadrupole_coupling_size_MHz": 0.173, "highest_NQR_line_MHz": 0.088}, "Yb": {"Vzz_1e21_V_per_m2": null}, "P1": {"Vzz_1e21_V_per_m2": -6.91, "asymmetry": 0.64}, "P2": {"Vzz_1e21_V_per_m2": -7.07, "asymmetry": 0.64}, "O1": {"Vzz_1e21_V_per_m2": 8.77, "asymmetry": 0.31, "isotope": "17O", "quadrupole_coupling_size_MHz": 5.43, "highest_NQR_line_MHz": 1.6}, "O2": {"Vzz_1e21_V_per_m2": 8.74, "asymmetry": 0.17, "isotope": "17O", "quadrupole_coupling_size_MHz": 5.41, "highest_NQR_line_MHz": 1.61}, "O3": {"Vzz_1e21_V_per_m2": 8.82, "asymmetry": 0.04, "isotope": "17O", "quadrupole_coupling_size_MHz": 5.46, "highest_NQR_line_MHz": 1.64}, "O4": {"Vzz_1e21_V_per_m2": 8.27, "asymmetry": 0.29, "isotope": "17O", "quadrupole_coupling_size_MHz": 5.12, "highest_NQR_line_MHz": 1.51}, "O5": {"Vzz_1e21_V_per_m2": 13.1, "asymmetry": 0.37, "isotope": "17O", "quadrupole_coupling_size_MHz": 8.09, "highest_NQR_line_MHz": 2.36}, "O6": {"Vzz_1e21_V_per_m2": 13.8, "asymmetry": 0.31, "isotope": "17O", "quadrupole_coupling_size_MHz": 8.55, "highest_NQR_line_MHz": 2.52}}}, "ground_state": {"method": "r²SCAN", "program": "dft", "energy_above_hull_meV_per_atom": 0, "magnetic_order": "ferromagnetic", "kind_of_order_is_decided_in_this_method": false}, "notes_on_the_results": {"notes": ["In 10²¹ V/m², Vzz comes out as +6.11 (asymmetry 0.11) at Yb. That isn't given as a value, since the f shell may be partly filled, and this calculation can't be relied on for which of its orbitals are filled.", "The remaining notes are on the crystal's structure and ground state.", "One compound that might be among its lowest competing phases, YbP₃O₉ (space group R-3, with 104 atoms in its primitive cell), went uncalculated, so the energy above the hull may be too low.", "The magnetic order is undecided, since the lowest states are too close to rank with confidence."]}, "run_times": {"this_property": ["r²SCAN single point with electric field gradients (36 atoms, 96 k-points, spin-polarised): 1.7 min on 16 vCPUs (AMD EPYC)."]}}